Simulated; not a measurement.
{"formula": "ScBC", "space_group": "Immm", "property": "orbital make-up of the electronic states", "method": {"name": "r²SCAN, with Löwdin's projections of the states", "program": "our DFT code", "known_error": "In our tests on 61 crystals, our DFT code and VASP agreed within 0.05 eV on a centre and 1 point on a share nine times in ten, but another choice of orbitals often changes a share by 10 to 60% of itself, and typically moves a centre by 0.1 eV, or by 0.3 for an early metal's d and 0.7 for a metal's p."}, "notes": ["Our DFT code projects the states on free atoms' orbitals, made orthogonal by Löwdin's method, and our own script averages over energy, so counts and shares are approximate.", "A shell's centre is the mean energy of the middle 80% of its filled states, over all its element's atoms, and its marks are the means around their 10% and 90% points. Its count includes its share of the bonds, so a formally empty shell has one too.", "Energies are from the Fermi level, and states are counted down to −17 eV. A shell may have gaps between its marks, so its centre is a mean and needn't be a level. Weight in a distant band can pull a mark far out, and the centre too.", "Densities of states are of both spins, and are converged to about 5%, except beside narrow peaks and in dips. Those at the Fermi level are averaged over about 0.1 eV, so beside a steep edge they take in its tail.", "The rest of the states lies in shells that aren't named, such as most elements' outer s, or in no orbital, as between the atoms. Most metals' empty p shells aren't projected on, so their neighbours' counts and shares take in part of that weight.", "The d shell of Sc is wide enough to take in part of the neighbours' states, so its weight in the filled states and at the Fermi level can be too high."], "caution": "The crystal's structure or ground state is in some doubt; see the notes after the results.", "structure": {"cell": {"a": 2.91, "b": 5.058, "c": 7.344}, "sites": [["Sc", "4i", 0, 0, 0.252], ["B", "4g", 0, 0.3238, 0], ["C", "4h", 0, 0.3432, 0.5]], "relaxed_in": "r²SCAN", "starting_structure": "a calculated one from the Alexandria database"}, "values": {"filled_shells": {"Sc 3d": {"electrons_per_atom": 2.0, "centre_eV": -3.2, "lower_mark_eV": -9.7, "upper_mark_eV": -0.6}, "B 2p": {"electrons_per_atom": 2.4, "centre_eV": -5.89, "lower_mark_eV": -12.0, "upper_mark_eV": -2.5}, "C 2p": {"electrons_per_atom": 3.2, "centre_eV": -6.84, "lower_mark_eV": -11.5, "upper_mark_eV": -3.4}}, "states_at_the_fermi_level_per_eV_per_atom": 0.11, "mean_states_per_eV_per_atom_in_ranges_from_the_fermi_level": {"−1.5 to 0 eV": 0.19, "−0.3 to 0 eV": 0.13, "0 to 0.3 eV": 0.1, "0 to 1.5 eV": 0.27}, "shares_at_the_fermi_level_percent": {"Sc 3d": 67, "C 2p": 17, "B 2p": 11, "the rest": 5}, "states_at_the_fermi_level_per_eV_per_atom_of_its_element": {"Sc 3d": 0.21, "B 2p": 0.035, "C 2p": 0.054}}, "ground_state": {"method": "r²SCAN", "program": "our DFT code", "energy_above_hull_meV_per_atom": 123, "magnetic_order": "none"}, "notes_on_the_results": {"notes": ["Within 1.5 eV of the Fermi level the density of states, per eV and atom and averaged over about 0.1 eV, is highest (0.44) at +1.15 eV. Within 1.5 eV of the Fermi level it is lowest (0.092) at +0.05 eV.", "The remaining notes are on the crystal's structure and ground state.", "Another structure of this formula, one from the Materials Project in space group P6_3/mmc, lies 78 meV per atom below the crystal."]}, "run_times": {"this_property": ["Our DFT code, r²SCAN single point with density of states (6 atoms, 14×14×14 k-mesh, 26×26×26 k-mesh for the density of states): 25 s on 16 vCPUs (Intel Xeon)."]}}